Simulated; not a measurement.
{"material": "an amorphous solid of 15.0% Ga, 20.0% Ge, 65.0% Se by atoms", "nominal_atomic_percent": {"Ga": 15.0, "Ge": 20.0, "Se": 65.0}, "how_its_cells_were_made": "A learned potential (a NEP) cooled 6 melts of about 100 atoms (starting temperature 1200 K) at 0.7 K/ps, under 0.3 GPa, and another, PET-MAD, annealed them. VASP, in r²SCAN+rVV10 without spin, then relaxed each glass's atoms and volume at 0 K. The melts were cooled under a load, which was chosen to bring six trial glasses near their measured densities. So fast a quench leaves more disorder than a real glass has, and the composition may really crystallise or unmix.", "cell": "Number 3 of 6. One cell's values scatter about the glass's.", "atoms_in_the_cell": {"Ga": 14, "Ge": 20, "Se": 64}, "structure": {"method": "A learned potential's quench, last relaxed in r²SCAN+rVV10 by our DFT code.", "cubic_cell_side_angstrom": 13.99, "positions_angstrom": {"Ga": [[12.19, 6.81, 7.24], [0.37, 12.02, 12.61], [12.51, 1.18, 11.37], [7.7, 2.25, 9.5], [4.74, 7.02, 7.97], [8.21, 5.65, 9.36], [2.04, 6.37, 1.0], [0.84, 7.72, 8.71], [3.01, 11.24, 11.43], [4.99, 0.61, 2.37], [9.89, 4.64, 5.68], [9.7, 12.29, 5.56], [0.75, 4.55, 10.17], [2.01, 0.86, 10.42]], "Ge": [[13.19, 4.02, 13.92], [4.61, 3.78, 9.98], [3.46, 9.92, 0.25], [3.26, 1.54, 4.69], [10.69, 1.11, 5.31], [6.26, 12.71, 10.09], [5.58, 5.96, 0.43], [10.99, 10.47, 12.59], [3.48, 10.4, 6.62], [6.37, 2.29, 13.82], [12.49, 10.45, 3.13], [11.24, 7.74, 10.06], [1.07, 10.69, 4.8], [11.02, 3.59, 2.73], [9.7, 9.89, 1.9], [6.93, 10.24, 7.36], [9.22, 13.3, 11.24], [4.53, 3.4, 7.57], [6.41, 8.52, 1.86], [0.66, 3.81, 3.07]], "Se": [[2.36, 5.39, 3.15], [1.65, 11.92, 6.75], [3.33, 13.41, 3.64], [1.02, 2.29, 4.85], [13.83, 6.23, 0.08], [10.5, 11.82, 3.09], [2.6, 12.13, 13.76], [6.97, 7.77, 13.69], [11.92, 8.31, 12.26], [11.77, 5.6, 9.27], [12.68, 5.02, 3.64], [9.23, 10.38, 6.85], [0.62, 3.94, 7.87], [10.95, 2.87, 6.86], [5.35, 6.58, 2.72], [8.9, 10.53, 13.76], [0.65, 0.49, 12.42], [4.25, 1.52, 0.2], [8.87, 7.92, 9.78], [11.63, 1.36, 3.15], [6.64, 10.4, 9.73], [0.57, 2.49, 1.08], [3.97, 5.33, 6.42], [8.9, 4.13, 3.57], [12.53, 0.29, 9.2], [10.36, 0.93, 12.47], [11.87, 13.18, 6.05], [6.41, 8.07, 6.6], [2.62, 3.17, 11.19], [5.63, 6.01, 10.1], [9.16, 3.79, 10.43], [3.17, 8.89, 8.55], [11.71, 8.65, 1.8], [12.38, 11.88, 13.88], [7.73, 5.12, 6.97], [0.55, 6.21, 6.8], [10.42, 11.4, 10.48], [0.81, 11.02, 10.54], [5.43, 11.79, 6.41], [0.61, 1.12, 8.45], [8.27, 13.88, 8.99], [13.1, 9.43, 5.15], [4.28, 9.37, 12.09], [3.68, 1.28, 7.1], [6.93, 13.32, 1.79], [5.83, 2.0, 10.98], [7.07, 12.99, 12.29], [8.16, 8.93, 3.37], [8.45, 0.26, 5.17], [1.4, 6.74, 10.75], [0.39, 11.86, 2.84], [12.86, 3.62, 11.55], [5.19, 10.53, 1.78], [10.51, 6.93, 5.65], [7.24, 4.45, 13.67], [6.96, 2.89, 7.19], [8.02, 1.3, 1.17], [3.59, 5.66, 13.32], [5.12, 2.6, 3.77], [12.63, 8.99, 8.45], [2.96, 9.26, 4.62], [10.87, 3.85, 0.38], [3.78, 13.0, 9.84], [1.74, 8.75, 1.3]]}}, "density": {"method": "The volume that VASP's r²SCAN+rVV10 gave after the learned potential's quench.", "known_error": "It was about 4% under the measured density in 32 chalcogenide glasses and films.", "g_per_cm3": 4.54}, "thermal_conductivity": {"method": "Calculated by the harmonic theory of Allen and Feldman, in r²SCAN+rVV10 without spin, by our plane-wave PAW DFT code. That relaxed the cell's atoms again at its volume, to 0.003 eV/Å, and found its force constants by perturbation theory, at 420 eV and Γ. They were interpolated to 4×4×4 wavevectors, with the long-ranged forces of the Born charges. A mode's diffusivity sums its couplings to the others by the heat flux, and we gave that sum's delta function a Gaussian's standard deviation of 0.43 meV, which is four spacings of the lower half of the modes. The modes have Bose–Einstein statistics, and the structure is frozen at every temperature. Anharmonicity, the long free paths of sound waves, any electrons' heat and a film's interfaces are left out.", "known_error": "It usually reads low, and it failed its check on changes. For about 35 chalcogenide glasses and films at room temperature, it gave a median of about 0.75 of the measured value, and 0.6 to 1.15 for eight in ten. Most bulk selenides read about 0.7, as did Ge₂Sb₂Te₅, the best-measured film, while one laboratory's films and two Te-rich glasses mostly read high. It followed the changes among bulk Ge–Ga–Se glasses, but among like tellurides it did worse than assuming none. Other temperatures are unchecked, and many such glasses soften or crystallise below 600 K.", "at_300_k_w_per_m_k": 0.184, "along_x_y_and_z_at_300_k_w_per_m_k": [0.216, 0.179, 0.158], "by_temperature_w_per_m_k": {"100 K": 0.16, "150 K": 0.173, "200 K": 0.179, "250 K": 0.182, "300 K": 0.184, "400 K": 0.186, "500 K": 0.187, "600 K": 0.188}}, "dielectric_response": {"method": "Perturbation theory in r²SCAN+rVV10 by our DFT code, on one shifted k-point, with the ions' part from the harmonic modes at Γ. One soft mode can dominate that part in a cell.", "known_error": "These weren't checked against measurements, and defect levels in a quenched cell's gap can inflate them. In 99 chalcogenide cells the electronic constant was a median 6% above that of a method in VASP, and the static one 9%. In this cell, the program warned that the k-points may be too few for this response.", "electronic_dielectric_constant": 7.19, "static_dielectric_constant": 11.2, "mean_born_charges_e": {"Ga": 2.4, "Ge": 2.5, "Se": -1.31}}, "run_times": ["r²SCAN+rVV10 relaxation, perturbation theory with a field and Allen–Feldman sums in our DFT code (98 atoms): 2,722 s on 16 vCPUs (AMD EPYC)."]}